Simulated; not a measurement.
{"formula": "MgMn6(PO4)6", "space_group": "P1", "property": "Bader charges", "method": {"name": "r²SCAN+U (U = 1.7 eV on Mn), with Bader's analysis of the density", "program": "our DFT code", "known_error": "In our tests on over 100 crystals, our DFT code's and VASP's mean charges of an element differed by 0.01 e in the median, and by about 0.3 e at most, in perchlorates, where our DFT code's match a calculation with all the electrons."}, "notes": ["Sites are numbered by element in the order of the structure's list, and are given only where an element's atoms differ by 0.05 e or more.", "A Bader charge is not an oxidation state: in a salt it's usually smaller, and in an alloy it also counts how the atoms share the space.", "Our own script averages the atoms' charges, and gives any maximum of the density on a bond between two like atoms of a non-metal or metalloid to those atoms.", "The remaining notes are on the crystal's structure and ground state.", "In our tests on oxides, the gap in r²SCAN with a U missed measured ones by 0.5 eV on average, and was about as often too wide as too narrow.", "r²SCAN+U can choose the wrong magnetic order, or give one to a crystal that really has none."], "caution": "The crystal's structure or ground state is in some doubt; see the notes after the results.", "structure": {"cell": {"a": 8.017, "b": 8.258, "c": 8.918, "alpha": 104.33, "beta": 112.2, "gamma": 104.51}, "sites": [["Mg", "1a", 0.0416, 0.0024, 0.0441], ["Mn", "1a", 0.0624, 0.6129, 0.8865], ["Mn", "1a", 0.0986, 0.159, 0.7092], ["Mn", "1a", 0.4439, 0.3363, 0.3602], ["Mn", "1a", 0.4563, 0.9448, 0.6091], ["Mn", "1a", 0.5892, 0.8119, 0.0467], ["Mn", "1a", 0.8883, 0.5212, 0.2192], ["P", "1a", 0.1232, 0.7522, 0.5725], ["P", "1a", 0.3963, 0.987, 0.244], ["P", "1a", 0.4609, 0.481, 0.0591], ["P", "1a", 0.6583, 0.7121, 0.7074], ["P", "1a", 0.8632, 0.2618, 0.8638], ["P", "1a", 0.966, 0.1805, 0.3036], ["O", "1a", 0.1439, 0.686, 0.717], ["O", "1a", 0.1501, 0.2324, 0.2805], ["O", "1a", 0.1907, 0.8382, 0.1371], ["O", "1a", 0.2253, 0.9636, 0.6481], ["O", "1a", 0.2428, 0.7058, 0.475], ["O", "1a", 0.3772, 0.1329, 0.1609], ["O", "1a", 0.3654, 0.2973, 0.9176], ["O", "1a", 0.4464, 0.0909, 0.4342], ["O", "1a", 0.4694, 0.4889, 0.2356], ["O", "1a", 0.5618, -0.0685, 0.2403], ["O", "1a", 0.3626, 0.6102, -0.0046], ["O", "1a", 0.5706, 0.5116, 0.5874], ["O", "1a", 0.5469, 0.7464, 0.8129], ["O", "1a", 0.6388, 0.836, 0.6022], ["O", "1a", 0.647, 0.1612, 0.8016], ["O", "1a", 0.6728, 0.5841, 0.0901], ["O", "1a", 0.8726, 0.7622, 0.8365], ["O", "1a", 0.8353, -0.0012, 0.1324], ["O", "1a", 0.8716, 0.3201, 0.2874], ["O", "1a", 0.9139, 0.3359, 0.7382], ["O", "1a", 0.9111, 0.6789, 0.4271], ["O", "1a", 0.9387, 0.4373, 0.0294], ["O", "1a", 0.9942, 0.1431, 0.4644], ["O", "1a", 0.9821, 0.1432, 0.8991]], "relaxed_in": "r²SCAN+U (U = 1.7 eV on Mn)", "starting_structure": "a calculated one from the Materials Project"}, "values": {"mean_charges_e": {"Mg": 1.78, "Mn": 1.8, "P": 3.87, "O": -1.49}, "charges_of_unlike_sites_e": {"Mn1": 1.64, "Mn2": 1.62, "Mn3": 1.9, "Mn4": 1.86, "Mn5": 1.89, "Mn6": 1.87, "O1": -1.54, "O2": -1.57, "O3": -1.58, "O4": -1.47, "O5": -1.43, "O6": -1.45, "O7": -1.53, "O8": -1.49, "O9": -1.44, "O10": -1.45, "O11": -1.45, "O12": -1.46, "O13": -1.47, "O14": -1.42, "O15": -1.46, "O16": -1.47, "O17": -1.59, "O18": -1.5, "O19": -1.46, "O20": -1.53, "O21": -1.42, "O22": -1.46, "O23": -1.54, "O24": -1.6}, "mean_basin_volumes_Å3": {"Mg": 4.9, "Mn": 10.5, "P": 2.8, "O": 16.5}}, "ground_state": {"method": "r²SCAN+U", "program": "our DFT code", "energy_above_hull_meV_per_atom": 94, "magnetic_order": "antiferromagnetic"}, "notes_on_the_results": {"notes": ["The remaining notes are on the crystal's structure and ground state.", "The crystal's relaxation moved far from the starting structure."]}, "run_times": {"this_property": ["Our DFT code, r²SCAN+U single point with Bader charges (74 atoms, 48 k-points, spin-polarised): 5.2 min on 16 vCPUs (AMD EPYC)."]}}